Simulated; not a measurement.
{"formula": "CdCo(AsO4)(OH)", "space_group": "Pnma", "property": "lattice thermal conductivity", "of": {"temperature_K": 600}, "method": {"name": "the phonons' Boltzmann equation with three-phonon, four-phonon and isotope scattering but none by spins, and wave-like tunnelling between branches, on forces from r²SCAN+U", "program": "The DFT code, phono3py 4.13 and FourPhonon 1.3, with our own scripts for the force constants", "known_error": "In our tests near 300 K, some in PBEsol, crystals that were too anharmonic for this method or had imaginary modes came out at 0.3 to 4 times the measured value."}, "notes": ["The crystal is taken as perfectly ordered, and any mixing of its elements on one kind of site, as in a solid solution, would usually lower the conductivity, and greatly if their masses differ widely.", "The forces are those of the antiferromagnetic state that was calculated, at 0 K. Heat that the spins carry is left out, and so is their scattering of phonons. That scattering would lower the lattice's part, above all where the spins are disordered. In our test at 300 K, MnF₂, MnO and MnTe, and NiO and Fe₂O₃ with a U, came out at 0.7 to 1.4 times their measured conductivities, but Cr₂O₃ at 3.4 times.", "Wavevectors q are in the reciprocal axes of the conventional cell.", "The remaining notes are on the crystal's structure and ground state.", "In our tests on oxides, the gap in r²SCAN with a U missed measured ones by 0.5 eV on average, and was about as often too wide as too narrow.", "r²SCAN+U can choose the wrong magnetic order, or give one to a crystal that really has none."], "caution": "Some of these results are doubtful; see the notes after them.", "structure": {"cell": {"a": 7.581, "b": 6.078, "c": 8.724}, "sites": [["Cd", "4c", 0.1335, 0.25, 0.3257], ["Co", "4a", 0, 0, 0], ["H", "4c", 0.2634, 0.25, 0.0359], ["As", "4c", 0.1301, 0.25, 0.6729], ["O", "4c", 0.1437, 0.25, 0.0781], ["O", "4c", 0.314, 0.25, 0.5582], ["O", "4c", 0.469, 0.25, 0.9607], ["O", "8d", 0.1217, 0.0163, 0.7797]], "relaxed_in": "r²SCAN+U (U = 2.3 eV on Co)", "starting_structure": "a calculated one from the Materials Project"}, "values": {"conductivity_W_per_m_K": null}, "ground_state": {"method": "r²SCAN+U", "program": "dft", "energy_above_hull_meV_per_atom": 0, "magnetic_order": "antiferromagnetic"}, "notes_on_the_results": {"notes": ["Those differ slightly, which adds to the error of any difference between the runs, and can by itself fail a check.", "The conductivity isn't settled, since at 600 K the calculated widths of its phonons are on average 20.5% of their frequencies, counting none as over 100%, and we trust this perturbation theory only up to 8%. Without four-phonon scattering, whose calculated rates are unsure once they are so high, the mean width would be 11.3%. The fitted force constants give no imaginary phonon.", "The solution itself came to 0.85 W/(m K), as a mean over directions. That and the figures below may be far off, and count as no values. In our tests, crystals that were too anharmonic mostly came out at 0.4 to 0.9 times their measured conductivities, but CuI at 4 times. The force constants were fitted to the forces in 40 randomly displaced supercells, with Born charges found by perturbation theory with PBEsol+U, on the crystal as relaxed in that, with a U of 3.32 eV on Co.", "By direction, the solution came to 0.80 W/(m K) along a, 0.77 along b and 0.96 along c.", "The heat capacity is 3.23 MJ/(m³ K). In displacements as large as classical thermal motion's, the cubic forces are 24% of the harmonic ones. The strongest bonds set that figure, which says little of a loosely held atom. Over all the modes, most of which carry little heat, the phonons' widths are on average 20.5% of their frequencies, and would be 11.3% without four-phonon scattering. Four-phonon collisions make 35% of the scattering of those that carry the heat.", "Half of the heat is carried by phonons below 135 cm⁻¹, and nine tenths below 450, in a spectrum that reaches 3437 and whose widest gap runs from 994 to 3392. Half is carried by free paths of over 0.27 nm, in modes that hold 7.0% of the heat capacity. Half is carried by phonons that are faster than 1.4 km/s, and half by those that live longer than 0.22 ps. These medians follow whichever modes still carry the heat, so more scattering can raise them.", "By frequency, in steps of 100 cm⁻¹ from zero, the shares of the heat are 42, 22, 13, 8, 8 and 2%, with 4% above 600. By branch, counted from the lowest at each wavevector, the first 6 carry 6, 9, 7, 1, 8 and 2%, and the other 102 together 67%.", "These are the 8 modes with the largest shares of the heat on this mesh of 125 wavevectors, each with its number of equivalent wavevectors, its frequency, speed and lifetime, and their joint share: branch 3 at q = (1/5, 0, 1/5), ×4, 37 cm⁻¹, 2.9 km/s, 2.2 ps, 5.0%; branch 2 at q = (0, 1/5, 0), ×2, 30 cm⁻¹, 2.4 km/s, 2.4 ps, 2.9%; branch 1 at q = (0, 0, 1/5), ×2, 20 cm⁻¹, 2.3 km/s, 4.2 ps, 2.9%; branch 2 at q = (0, 0, 1/5), ×2, 20 cm⁻¹, 2.4 km/s, 3.3 ps, 2.5%; branch 2 at q = (1/5, 0, 0), ×2, 24 cm⁻¹, 2.6 km/s, 2.1 ps, 2.3%; branch 5 at q = (0, 1/5, 0), ×2, 46 cm⁻¹, 2.9 km/s, 0.99 ps, 1.8%; branch 5 at q = (1/5, 0, 0), ×2, 46 cm⁻¹, 4.5 km/s, 0.55 ps, 1.8%; branch 5 at q = (2/5, 0, 0), ×2, 46 cm⁻¹, 2.3 km/s, 2.5 ps, 1.6%. The modes nearest Γ also stand for the longer waves that the mesh misses, so their shares, and those of the lowest frequencies, depend on the mesh. The four-phonon rates are sampled at random, so the lifetime and share of a mode that is scattered mostly that way can be far off.", "It would be 20% higher without four-phonon scattering, the same with one isotope of each element, and the same by relaxation times, which treat every collision as resisting the flow. Tunnelling between modes gives 79% of it, or 0.67 W/(m K), which is left out of the shares of the heat above. In grains of 100 nm, whose walls scatter every phonon, it is 0.84 W/(m K), or 99% as much. That includes 0.67 W/(m K) of tunnelling, which was calculated again with the walls' scattering added to the modes' widths. Of the heat in those grains, tunnelling aside, half is carried below 141 cm⁻¹ and nine tenths below 452, and the lowest three branches carry 20%. With tunnelling, the conductivity within such a grain is 0.80 W/(m K) along a, 0.77 along b and 0.96 along c. Tunnelling isn't calculated again for the mean values without four-phonon scattering and with one isotope of each element, but is held at 0.67 W/(m K).", "By the fitted force constants, the lowest optical mode at Γ is 33 cm⁻¹, moving the atoms mostly along b, with 88% of its kinetic energy on Cd; and the lowest mode of the waves that double the cell, at q = (1/2, 0, 1/2), is 32 cm⁻¹, moving the atoms mostly along b, with 89% of its kinetic energy on Cd. Under 40 cm⁻¹ the fit can be off by tens of cm⁻¹, and can hide a weak instability. A mode can be low because its atoms are heavy, so these shares needn't show which atom is held most loosely.", "At 600 K its phonons are strongly damped. Heat then also shifts their frequencies, which is left out, and can change the value by a third or more. Hydrogen's zero-point motion is large, and its effect on the force constants is left out. In our test, r²SCAN gave LiH 1.5 times its measured conductivity, and NaH 3 times a pressed pellet's.", "A separate calculation of its harmonic spectrum, by frozen waves, found no imaginary mode at its own wavevectors."]}, "run_times": {"this_property": ["Drawing of randomly displaced supercells: 3 s on 4 vCPUs (Intel Xeon).", "r²SCAN+U single point, 40 runs (spin-polarised): from 1.8 min (144 atoms, 4 k-points) to 25 min (180 atoms, 4 k-points) on 16 vCPUs, summing to 5.1 h.", "r²SCAN+U single point, with its SCF unconverged, 3 runs (180 atoms, spin-polarised): from 58 min (6 k-points) to 3.2 h (9 k-points) on 16 vCPUs, summing to 6.0 h.", "r²SCAN+U single point, 3 runs (180 atoms, spin-polarised): from 2.4 h (6 k-points) to 4.2 h (9 k-points) on 32 vCPUs (Intel Xeon), summing to 9.6 h.", "r²SCAN+U single point (180 atoms, 6 k-points, spin-polarised): 71 min on 16 vCPUs (Intel Xeon).", "PBEsol+U single point, 2 runs (36 atoms, 24 k-points, spin-polarised): 50 to 63 s each on 4 vCPUs (Intel Xeon).", "PBEsol+U single point (36 atoms, 120 k-points, spin-polarised): 27 s on 16 vCPUs (AMD EPYC).", "PBEsol+U search for the lowest filling of the orbitals (36 atoms, 8 k-points, spin-polarised, light settings): 4.3 min on 4 vCPUs (Intel Xeon).", "PBEsol+U relaxation (36 atoms, 24 k-points, spin-polarised, 6 steps): 22 s on 16 vCPUs (AMD EPYC).", "PBEsol+U single point with band energies, 2 runs (36 atoms, 120 k-points, spin-polarised): 25 s (bands at 21 k-points) and 71 s (bands at 67 k-points) on 16 vCPUs.", "PBEsol+U DFPT permittivity and Born charges with their ground state (36 atoms, 60 k-points, further k-points of its own for the field's response, spin-polarised): 8.9 min on 16 vCPUs (AMD EPYC).", "phono3py and FourPhonon, phonon Boltzmann transport with three-phonon scattering and randomly sampled four-phonon processes, after a fit of force constants to given forces (36 atoms, 125 three-phonon q-points): 6.1 min on 16 vCPUs (AMD EPYC).", "Together these used 508 vCPU-hours."]}}